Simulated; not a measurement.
{"formula": "RbFe(SeO3)(SeO4)", "space_group": "R-3m", "property": "lattice thermal conductivity", "of": {"temperature_K": 300}, "method": {"name": "harmonic phonons by finite displacements in r²SCAN+U", "program": "Our DFT code for the forces and phonopy 4.13 for the interpolation, with our own scripts for the force constants and sums", "known_error": "In our tests of r²SCAN, 11 of 136 crystals with a measured structure had an imaginary mode, and in 7 crystals whose lowest mode was at 20i to 73i cm⁻¹, VASP's lay within 9 cm⁻¹ of it."}, "notes": ["Its magnetic state has less symmetry than its space group, as has any distortion that comes with it, which can split modes, and where it makes two kinds of one named point, the softer is listed.", "Wavevectors q are in the reciprocal axes of the conventional cell.", "The remaining notes are on the crystal's structure and ground state.", "In our tests on oxides, the gap in r²SCAN with a U missed measured ones by 0.5 eV on average, and was about as often too wide as too narrow.", "r²SCAN+U can choose the wrong magnetic order, or give one to a crystal that really has none."], "caution": "Some of these results are doubtful; see the notes after them.", "structure": {"cell": {"a": 5.447, "c": 40.867}, "sites": [["Rb", "3a", 0, 0, 0], ["Rb", "3b", 0, 0, 0.5], ["Fe", "6c", 0, 0, 0.0981], ["Se", "6c", 0, 0, 0.2289], ["Se", "6c", 0, 0, 0.385], ["O", "6c", 0, 0, 0.3455], ["O", "18h", 0.1594, 0.8406, 0.791], ["O", "18h", 0.1646, 0.8354, 0.6012]], "relaxed_in": "r²SCAN+U (U = 2.5 eV on Fe)", "starting_structure": "a measured one from the Crystallography Open Database"}, "values": {"conductivity_W_per_m_K": null}, "ground_state": {"method": "r²SCAN+U", "program": "our DFT code", "energy_above_hull_meV_per_atom": 0, "magnetic_order": "antiferromagnetic"}, "notes_on_the_results": {"notes": ["No conductivity was calculated, since the Boltzmann equation needs every phonon to be real.", "There are imaginary modes at 6 of the 6 wavevectors that were calculated. The lowest calculated mode is 81i cm⁻¹ at q = (0, 0, 3/2). It has 100% of its kinetic energy on O, and moves the atoms mostly perpendicular to c. O moves furthest. So the crystal would distort at 0 K, unless zero-point motion prevents it. Heat can make such a structure stable, which harmonic phonons can't show.", "The remaining notes are on the crystal's structure and ground state.", "A non-collinear magnetic order, of which none was calculated, is likely to be lower."]}, "run_times": {"this_property": ["Our DFT code, r²SCAN+U single point, 176 runs (spin-polarised): from 33 s (44 atoms, 32 k-points) to 2.6 min (88 atoms, 16 k-points) on 16 vCPUs, summing to 3.8 h.", "Our DFT code, PBEsol+U single point, 2 runs (44 atoms, spin-polarised): 12 s (15 k-points) and 15 s (60 k-points) on 16 vCPUs (AMD EPYC).", "Our DFT code, PBEsol+U relaxation (44 atoms, 15 k-points, spin-polarised, 7 steps): 24 s on 16 vCPUs (AMD EPYC).", "Our DFT code, PBEsol+U single point with band energies, 2 runs (44 atoms, 60 k-points, spin-polarised): 24 s (bands at 10 k-points) and 46 s (bands at 43 k-points) on 16 vCPUs (AMD EPYC).", "Our DFT code, PBEsol+U DFPT permittivity and Born charges with their ground state (44 atoms, 25 k-points, further k-points of its own for the field's response, spin-polarised): 2.0 min on 16 vCPUs (AMD EPYC).", "phonopy, phonon spectrum and thermal properties from given force constants (22 atoms): 9 s on 4 vCPUs (AMD EPYC).", "phonopy, phonon density of states from given force constants (22 atoms): 5 s on 4 vCPUs (AMD EPYC).", "Together these used 62 vCPU-hours."]}}